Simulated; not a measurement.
{"formula": "GaO(OH)", "space_group": "Pmn2_1", "property": "Seebeck coefficient against doping and temperature", "of": {"carriers": "holes"}, "method": {"name": "Boltzmann equation at a constant relaxation time, on r²SCAN's bands with spin–orbit coupling", "program": "The DFT code and BoltzTraP2 26.3.1", "known_error": "In our only tests with gaps over 1 eV in r²SCAN, on three oxides and TiCoSb, whose gaps reach 2.2 eV, it fell short of all 14 measured coefficients, typically by a third."}, "notes": ["BoltzTraP2 interpolated the bands from 321 k-points that symmetry leaves distinct, and misses further points near the edges by about 1 meV.", "Each mass is that of one parabolic band with as many holes and the same conductivity or Seebeck coefficient.", "The values without an axis are for grains of all orientations side by side.", "While one sign of carrier conducts, the coefficient depends on how the relaxation time changes with energy, and not on its length. The second set of values has scattering in proportion to the density of states, which in doped crystals missed measurements by more, nearly always falling short, and sometimes had the wrong sign.", "Doping only moves the Fermi level in the static crystal's bands, which is crude at 10²¹ per cm³. Phonon drag and polarons are left out, and whether the crystal can be so doped or so heated isn't calculated.", "The remaining notes are on the crystal's structure and ground state.", "A real form can lie above another if it is made at high pressure or temperature. DFT can also misrank two forms, as r²SCAN puts rutile above anatase, and hcp Co above bcc.", "The gap in r²SCAN is typically 20 to 30% too narrow, by our tests."], "caution": "Some of these results are doubtful; see the notes after them.", "structure": {"cell": {"a": 2.958, "b": 4.346, "c": 4.905}, "sites": [["Ga", "2a", 0, 0.2216, 0], ["O", "2a", 0, 0.0068, 0.3473], ["O", "2a", 0, 0.4983, 0.642], ["H", "2a", 0, 0.3117, 0.5184]], "relaxed_in": "r²SCAN", "starting_structure": "a calculated one from the Materials Project"}, "values": {"net_doping_per_cm3": [1e+18, 1e+19, 1e+20, 1e+21], "seebeck_coefficient_microvolt_per_K": {"300 K": [729, 531, 334, 144], "600 K": [815, 617, 419, 227], "900 K": [882, 684, 486, 293]}, "seebeck_coefficient_with_scattering_by_density_of_states_microvolt_per_K": {"300 K": [680, 483, 289, 114], "600 K": [763, 565, 367, 174], "900 K": [816, 618, 420, 225]}, "seebeck_coefficient_by_axis_microvolt_per_K": {"a": {"300 K": [760, 562, 364, 174], "600 K": [855, 657, 459, 266], "900 K": [918, 720, 522, 327]}, "b": {"300 K": [711, 513, 318, 147], "600 K": [868, 671, 474, 294], "900 K": [968, 770, 572, 380]}, "c": {"300 K": [725, 526, 328, 135], "600 K": [795, 597, 399, 204], "900 K": [848, 650, 452, 257]}}, "conductivity_over_relaxation_time_1e18_per_ohm_m_s": {"300 K": [0.0098, 0.098, 0.97, 8.9], "600 K": [0.0078, 0.078, 0.77, 7.3], "900 K": [0.0065, 0.065, 0.65, 6.3]}, "conductivity_over_relaxation_time_by_axis_1e18_per_ohm_m_s": {"a": {"300 K": [0.0048, 0.048, 0.48, 5.0], "600 K": [0.0051, 0.051, 0.51, 5.1], "900 K": [0.0051, 0.051, 0.52, 5.2]}, "b": {"300 K": [0.0024, 0.024, 0.23, 1.9], "600 K": [0.0021, 0.021, 0.21, 2.1], "900 K": [0.0025, 0.025, 0.25, 2.6]}, "c": {"300 K": [0.022, 0.22, 2.2, 20], "600 K": [0.016, 0.16, 1.6, 15], "900 K": [0.012, 0.12, 1.2, 11]}}, "fermi_level_below_the_valence_band_top_eV": {"300 K": [-0.15, -0.09, -0.03, 0.04], "600 K": [-0.37, -0.25, -0.13, 0.0], "900 K": [-0.61, -0.43, -0.25, -0.07]}, "conductivity_mass_in_electron_masses": {"300 K": [2.9, 2.9, 2.9, 3.2], "600 K": [3.6, 3.6, 3.6, 3.9], "900 K": [4.3, 4.3, 4.3, 4.5]}, "seebeck_mass_in_electron_masses": {"300 K": [6.2, 6.2, 6.2, 5.7], "600 K": [6.0, 6.0, 6.0, 6.1], "900 K": [6.7, 6.8, 6.8, 6.9]}, "highest_power_factor_over_relaxation_time_1e10_W_per_m_K2_s": {"300 K": 19, "600 K": 38, "900 K": 54}, "doping_at_that_power_factor_per_cm3": {"300 K": 7e+20, "600 K": 1e+21, "900 K": 1e+21}, "seebeck_coefficient_at_that_power_factor_microvolt_per_K": {"300 K": 170, "600 K": 227, "900 K": 293}, "gap_of_these_bands_eV": 4.08}, "ground_state": {"method": "r²SCAN", "program": "dft", "energy_above_hull_meV_per_atom": 14, "magnetic_order": "none"}, "notes_on_the_results": {"notes": ["The bands have a gap of 4.08 eV, against a gap of 4.09 eV without spin–orbit coupling.", "Within 0.3 eV of their top, the valence bands have maxima at the zone-boundary point k = (0, 0.5, 0) (one valley), at Γ (one valley, 0.02 eV lower), at a point near k = (0, 0.01, 0.36) (2 valleys, 0.21 eV lower), at a point near k = (0.1, 0, 0) (2 valleys, 0.23 eV lower) and further off at other points. Here k is in the reciprocal axes of the conventional cell. Valleys with a barrier of under 15 meV between them count as one.", "The highest power factor is sought among the dopings of 10¹⁷ to 10²¹ per cm³ that give the coefficient the carriers' own sign, and leave the Fermi level within 0.5 eV of the gap. At 600 and 900 K it is still rising at one of those limits.", "The remaining notes are on the crystal's structure and ground state.", "The crystal lies 14 meV per atom above another structure of this formula, a measured one (COD 2106422) in space group Pnma."]}, "run_times": {"this_property": ["r²SCAN+SOC single point with band energies, 2 runs (8 atoms, 144 k-points): 13 s (bands at 196 k-points) and 16 s (bands at 117 k-points) on 16 vCPUs (Intel Xeon).", "r²SCAN+SOC single point with band energies (8 atoms, 144 k-points, bands at 40 k-points): 25 s on 4 vCPUs (Intel Xeon).", "BoltzTraP2, band interpolation and Boltzmann transport (8 atoms, 14 bands, 321 irreducible k-points): 12 s on 4 vCPUs (AMD EPYC).", "BoltzTraP2, band interpolation and search for valleys (8 atoms, 14 bands, 321 irreducible k-points): 6 s on 4 vCPUs (AMD EPYC).", "Together these used 11 vCPU-minutes."]}}